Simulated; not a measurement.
{"capacitor": "A film of wurtzite Al₀.₆₇Sc₀.₃₃N (0001), 8 cation planes thick, at the polar bulk's lattice, on Pt(111) and under V-ended VN(111)", "model": "It's a periodic stack at 0 K, which starts as one domain with abrupt, coherent interfaces, though the search may move their outermost anions. The two electrodes' slabs touch across the cell's boundary, which shorts the capacitor. The cell's area is 27.6 Å², each plane has 3 of the film's cations, and the electrodes are strained onto it. The alloy is one ordered arrangement, with the same composition in every layer, and its rarer cations in zigzag chains of neighbours across the film, so its gap can differ from a random alloy's. Unless a change is named, the film starts stoichiometric, in whole bilayers. Polarisation is counted from the flat, layered form's, so it points to the metal-polar face.", "method": "Plane-wave PAW DFT in VASP 6.6.1 at 520 eV, with 6 irreducible k-points, Gaussian smearing of 0.15 eV and no spin. For each face the learned potential PET-MAD proposed structures, from a basin-hopping search of the registry and the outermost atoms' places, at one orientation of the electrode. Where it found several low ones, they were ranked by three DFT steps each, in a film of 6 cation planes whose middle was held as in the bulk. PET-MAD alone chose the two electrodes' registry on each other. The whole stack's atoms and its third cell vector were then relaxed in r²SCAN+rVV10, with PET-MAD proposing the steps. Every other method is a single point on that structure. A barrier is the distance from the Fermi level to the film's band edge, extrapolated to its outermost cations along the straight line of the electrostatic potential at its middle's atoms, whose slope is the field. In a polar (001) fluorite that line is fitted with a tail from each face, which falls to 31% a plane, so its field is the one that the middle would have without the faces' distortions. r²SCAN+rVV10's edges are those of a crystal that repeats the film's middle, on a Γ-centred mesh and without spin–orbit coupling. Each other method's edges are those, moved by its difference from r²SCAN+rVV10 in the bulk. r²SCAN+rVV10, PBEsol, LDA and RPBE, whose gaps are too small, are each self-consistent in the whole stack. The values with HSE06's edges keep r²SCAN+rVV10's potential and Fermi level in the stack. The polarisation is the Berry phase of the crystal that repeats the middle, and the displacement field adds the electrons' response to the film's field, by PBEsol's optical permittivity. A layer's offset is null where it lacks a fifth or more of the bulk's anions. A contact is a pair within 1.2 times the sum of its covalent radii, and isn't a bond where anions lie between two metals.", "known_errors": "These ideal interfaces miss our marks against measured ones, which are rough, oxidised and full of defects. Our 52 barriers with HSE06's edges are a mean of 0.6 eV (28%) off, counting three that we couldn't calculate as wholly wrong, and their changes between electrodes 0.47 eV (94%), with 71% of signs right. In GaN the Fermi level always came out too near the valence band, by up to 1.2 eV. In our own tests, HSE06 in the whole stack differed from its edges alone by a mean of 0.15 eV, and by up to 0.7 (25%). An electrode twice as thick moved two stacks' barriers by up to 0.07 eV (3%), and Quantum ESPRESSO matched VASP's PBEsol barriers to a mean of 0.01 eV (under 1%). The barriers' changes on switching also miss our mark. Eight are a mean of 0.7 eV (130%) from measured ones, which is worse than guessing no change. SrRuO₃'s screening length on BaTiO₃ is 2.1 and 3.4 times two measured ones. An electrode twice as thick moved two stacks' changes by 0.05 eV (14 and 10%). The four built-in voltages that we checked against measurements were a mean of 1.3 V (about 190%) off, and two had the wrong sign. These energies have no measured values to be checked against. Faces of nearly the same energy can have very different barriers, and the search can miss a lower one. Between HfO₂, Hf₀.₅Zr₀.₅O₂ and ZrO₂ on one electrode, beyond the usual shift between those films, 30% of the barriers differed by over 0.25 eV (14% of their mean), and the worst by 2.5 eV, which can reverse the change on switching. So such a difference may come from the face that was found, and not from the film or electrode.", "numerical_checks": {"polarised_upwards": "The relaxation took 16 DFT points, and left a largest force of 0.027 eV/Å. A single point with spin gave no converged result. A finer k-mesh moves PBEsol's barriers by up to 0.004 eV (0.2% of its gap), and the voltage across the film from -0.260 to -0.259 V (by 0%).", "polarised_downwards": "The relaxation took 14 DFT points, and left a largest force of 0.019 eV/Å. A single point with spin ended with moments of up to 1.14 µB, on V, and an energy 0.451 eV a cell lower. A finer k-mesh moves PBEsol's barriers by up to 0.010 eV (0.4% of its gap), and the voltage across the film from -1.266 to -1.248 V (by 1%). Spin moves r²SCAN+rVV10's barriers by up to 0.023 eV (0.7% of its gap), and the voltage across the film from -1.392 to -1.414 V (by 2%)."}, "the_film's_bulk": {"lattice": "stress-free", "atoms_in_its_cell": 12, "that_cell's_r²SCAN+rVV10_edges_A": [5.636, 5.657, 4.96], "angles_deg": [90.0, 90.0, 119.9], "gaps_eV": {"r²SCAN+rVV10": 3.28, "PBEsol": 2.8, "LDA": 2.75, "RPBE": 2.94, "TASK": 3.93, "HSE06": 4.2}, "the_polar_phase's_r²SCAN+rVV10_polarisation_across_the_film_uC_per_cm2": 106.3, "its_PBEsol_optical_permittivity": 5.7}, "the_bottom_electrode": {"crystal": "fcc Pt", "face": "Pt(111)", "r²SCAN+rVV10_bulk_a_b_c_A": [3.935, 3.935, 3.935], "principal_strains_to_fit_the_film_percent": [1.8, 1.3], "atomic_planes": 5, "atoms_in_its_first_plane": {"Pt": 4}}, "the_top_electrode": {"crystal": "rock-salt VN", "face": "V-ended VN(111)", "r²SCAN+rVV10_bulk_a_b_c_A": [4.097, 4.097, 4.097], "principal_strains_to_fit_the_film_percent": [-2.3, -2.7], "atomic_planes": 9, "atoms_in_its_first_plane": {"V": 4}}, "on_switching": {"about": "Each polarity has its own lowest interfaces, so these include any change in their bonding or registry, which a real electrode may not follow. The effective screening length is ε₀ times the barrier's change over the displacement field's, and is negative where that bonding outweighs the imperfect screening.", "the_bottom_electrode": {"electron_barrier_with_the_polarisation_pointing_away_less_towards_it_eV": {"r²SCAN+rVV10": -0.45, "PBEsol": -0.44, "LDA": -0.42, "RPBE": -0.43, "the_methods_agree_in_sign": "yes", "PBEsol_on_a_finer_k-mesh": -0.43}, "r²SCAN+rVV10_effective_screening_length_A": -0.018}, "the_top_electrode": {"electron_barrier_with_the_polarisation_pointing_away_less_towards_it_eV": {"r²SCAN+rVV10": -0.67, "PBEsol": -0.57, "LDA": -0.55, "RPBE": -0.6, "the_methods_agree_in_sign": "yes", "PBEsol_on_a_finer_k-mesh": -0.56}, "r²SCAN+rVV10_effective_screening_length_A": -0.027}, "built-in_voltage_as_the_top's_electron_barrier_less_the_bottom's_interpolated_to_no_displacement_field_V": {"r²SCAN+rVV10": -0.79, "PBEsol": -0.73, "LDA": -0.72, "RPBE": -0.72, "the_methods_agree_in_sign": "yes"}, "mean_of_the_two_electron_barriers_upwards_less_downwards_eV": {"r²SCAN+rVV10": 0.11, "PBEsol": 0.07, "LDA": 0.06, "RPBE": 0.08, "the_methods_agree_in_sign": "yes"}, "energy_polarised_upwards_less_downwards_J_per_m2": {"r²SCAN+rVV10": 2.54, "PBEsol": 2.46, "LDA": 2.38, "RPBE": 2.67, "the_methods_agree_in_sign": "yes", "PBEsol_on_a_finer_k-mesh": 2.51}, "r²SCAN+rVV10_voltage_on_the_top_electrode_that_would_make_both_equally_stable_to_first_order_V": -1.15}, "polarised_upwards": {"outcome": "It stays polar, with 98% of the bulk's polarisation across its middle.", "between_the_outermost_cation_planes_A": 17.39, "barriers_at_the_bottom_and_top_eV": {"HSE06's edges on r²SCAN+rVV10's line-up": {"for_electrons": [2.12, 1.85], "for_holes": [2.01, 2.28]}, "r²SCAN+rVV10": {"for_electrons": [1.78, 1.51], "for_holes": [1.44, 1.7]}, "PBEsol": {"for_electrons": [1.47, 1.21], "for_holes": [1.25, 1.51]}, "LDA": {"for_electrons": [1.44, 1.17], "for_holes": [1.24, 1.51]}, "RPBE": {"for_electrons": [1.57, 1.33], "for_holes": [1.3, 1.54]}, "PBEsol_on_a_finer_k-mesh": {"for_electrons": [1.47, 1.21], "for_holes": [1.26, 1.52]}}, "upward_field_in_the_film_MV_per_cm": {"r²SCAN+rVV10": -1.5, "PBEsol": -1.5, "LDA": -1.5, "RPBE": -1.4}, "r²SCAN+rVV10_in_the_middle": {"upward_polarisation_of_its_structure_at_no_field_uC_per_cm2": 104.3, "upward_displacement_field_uC_per_cm2": 103.5, "strain_across_the_film_percent": -0.3}, "r²SCAN+rVV10_cation_planes_from_the_bottom": {"height_A": [0.0, 2.5, 4.98, 7.46, 9.93, 12.4, 14.88, 17.39], "cations'_offset_above_their_layer's_anions_A": [0.42, 0.5, 0.49, 0.49, 0.49, 0.49, 0.5, 0.52], "that_offset_in_the_bulk_A": [0.5, 0.5, 0.5, 0.5, 0.5, 0.5, 0.5, 0.5], "states_at_the_Fermi_level_per_eV_and_cation": [0.022, 0.0036, 0.00038, 0.00011, 0.00019, 0.0012, 0.0084, 0.03], "cations'_mean_Bader_charge_e": [2.23, 2.23, 2.23, 2.23, 2.23, 2.23, 2.23, 1.85]}, "r²SCAN+rVV10_interfaces": {"bottom": {"outermost_cations_to_the_electrode's_first_plane_A": 2.57, "that_plane's_buckling_A": 0.41, "outermost_non-metals'_heights_beyond_those_cations_A": {"N": [0.29, 0.49, 0.49]}, "contacts_from_the_film_to_the_electrode": [{"pair": "N–Pt", "per_nm2": 10.9, "shortest_and_mean_A": [2.09, 2.13]}, {"pair": "Sc–Pt", "per_nm2": 14.5, "shortest_and_mean_A": [2.66, 3.31]}, {"pair": "Al–Pt", "per_nm2": 21.7, "shortest_and_mean_A": [3.01, 3.04]}], "Bader_charge_of_the_electrode's_nearer_half_e_per_nm2": 0.56, "outermost_non-metals'_mean_Bader_charges_e": {"N": -1.83}, "search": "PET-MAD relaxed 192 structures, and DFT tried 4. In J/m² over the chosen one they had 0.00, 0.01, 0.24, 0.23 in r²SCAN+rVV10, roughly, and 0.00, 0.07, 0.19, 0.21 on PET-MAD."}, "top": {"outermost_cations_to_the_electrode's_first_plane_A": 2.46, "that_plane's_buckling_A": 0.56, "outermost_non-metals'_heights_beyond_those_cations_A": {"N": [-0.62, -0.61, -0.32]}, "contacts_from_the_film_to_the_electrode": [{"pair": "N–V", "per_nm2": 3.6, "shortest_and_mean_A": [2.52, 2.52]}, {"pair": "Sc–V", "per_nm2": 25.3, "shortest_and_mean_A": [2.74, 3.56]}, {"pair": "Al–V", "per_nm2": 21.7, "shortest_and_mean_A": [2.75, 2.9]}], "Bader_charge_of_the_electrode's_nearer_half_e_per_nm2": -0.6, "outermost_non-metals'_mean_Bader_charges_e": {"N": -2.24}, "search": "PET-MAD relaxed 192 structures, and DFT tried 4. In J/m² over the chosen one they had 0.03, 0.00, 0.01, 0.61 in r²SCAN+rVV10, roughly, and -0.01, 0.00, 0.03, 0.19 on PET-MAD."}}, "r²SCAN+rVV10_structure": {"formula": "N40Sc8Al16V20Pt20", "cell_A": [[5.636, 0.0, 0.0], [-2.818, 4.905, 0.0], [0.635, 2.37, 43.166]], "only_these_atoms_are_printed": "those from 0.7 Å inside the outermost cations' planes to 3.7 Å outside", "atoms_x_y_z_A": "Pt 5.56 0.04 -2.83; Pt 4.25 2.36 -2.51; Pt 1.44 2.62 -2.51; Pt 2.58 0.01 -2.42; N 4.54 1.87 -0.49; N 1.72 3.08 -0.49; N 2.07 0.02 -0.29; Sc 5.56 0.02 -0.17; Al 2.80 1.69 0.08; Al -0.02 3.25 0.09; N 0.07 3.13 16.77; N 2.89 1.82 16.77; N 5.41 0.03 17.07; Sc 1.93 0.02 17.38; Al 1.84 3.23 17.38; Al -0.98 1.73 17.40; V 4.98 0.05 19.55; V 0.70 2.50 19.86; V 3.49 2.42 19.88; V -0.70 4.88 20.11; N 2.12 3.35 20.87; N 3.61 0.76 20.90; N 0.67 0.79 20.90; N -0.74 3.19 20.95"}}, "polarised_downwards": {"outcome": "It stays polar, with 107% of the bulk's polarisation across its middle.", "between_the_outermost_cation_planes_A": 17.52, "barriers_at_the_bottom_and_top_eV": {"HSE06's edges on r²SCAN+rVV10's line-up": {"for_electrons": [2.57, 1.18], "for_holes": [1.73, 3.13]}, "r²SCAN+rVV10": {"for_electrons": [2.23, 0.84], "for_holes": [1.16, 2.55]}, "PBEsol": {"for_electrons": [1.91, 0.64], "for_holes": [0.99, 2.26]}, "LDA": {"for_electrons": [1.85, 0.62], "for_holes": [1.0, 2.23]}, "RPBE": {"for_electrons": [2.01, 0.73], "for_holes": [1.04, 2.32]}, "PBEsol_on_a_finer_k-mesh": {"for_electrons": [1.9, 0.65], "for_holes": [1.0, 2.25]}, "r²SCAN+rVV10_with_spin": {"for_electrons": [2.23, 0.82], "for_holes": [1.16, 2.57]}}, "upward_field_in_the_film_MV_per_cm": {"r²SCAN+rVV10": -7.9, "PBEsol": -7.2, "LDA": -7.0, "RPBE": -7.3}, "r²SCAN+rVV10_in_the_middle": {"upward_polarisation_of_its_structure_at_no_field_uC_per_cm2": -113.4, "upward_displacement_field_uC_per_cm2": -117.4, "strain_across_the_film_percent": 0.9}, "r²SCAN+rVV10_cation_planes_from_the_bottom": {"height_A": [0.0, 2.55, 5.05, 7.54, 10.04, 12.55, 15.04, 17.52], "cations'_offset_above_their_layer's_anions_A": [-0.6, -0.54, -0.54, -0.55, -0.55, -0.54, -0.53, -0.62], "that_offset_in_the_bulk_A": [-0.5, -0.5, -0.5, -0.5, -0.5, -0.5, -0.5, -0.5], "states_at_the_Fermi_level_per_eV_and_cation": [0.021, 0.0095, 0.00067, 0.00027, 6.3e-05, 0.00045, 0.004, 0.038], "cations'_mean_Bader_charge_e": [2.19, 2.23, 2.23, 2.23, 2.23, 2.24, 2.23, 2.16]}, "r²SCAN+rVV10_interfaces": {"bottom": {"outermost_cations_to_the_electrode's_first_plane_A": 2.41, "that_plane's_buckling_A": 0.09, "outermost_non-metals'_heights_beyond_those_cations_A": {"N": [-0.64, -0.64, -0.5]}, "contacts_from_the_film_to_the_electrode": [{"pair": "Al–Pt", "per_nm2": 10.9, "shortest_and_mean_A": [2.5, 2.71]}, {"pair": "Sc–Pt", "per_nm2": 14.5, "shortest_and_mean_A": [2.71, 3.11]}], "Bader_charge_of_the_electrode's_nearer_half_e_per_nm2": -5.45, "outermost_non-metals'_mean_Bader_charges_e": {"N": -2.19}, "search": "PET-MAD relaxed 192 structures, and DFT tried 4. In J/m² over the chosen one they had 0.00, 0.02, 0.01, 0.26 in r²SCAN+rVV10, roughly, and 0.00, 0.01, 0.03, 0.30 on PET-MAD."}, "top": {"outermost_cations_to_the_electrode's_first_plane_A": 2.35, "that_plane's_buckling_A": 0.12, "outermost_non-metals'_heights_beyond_those_cations_A": {"N": [0.18, 0.84, 0.85]}, "contacts_from_the_film_to_the_electrode": [{"pair": "N–V", "per_nm2": 25.3, "shortest_and_mean_A": [2.1, 2.22]}, {"pair": "Al–V", "per_nm2": 14.5, "shortest_and_mean_A": [2.54, 2.76]}, {"pair": "Sc–V", "per_nm2": 14.5, "shortest_and_mean_A": [2.6, 3.11]}], "Bader_charge_of_the_electrode's_nearer_half_e_per_nm2": 5.24, "outermost_non-metals'_mean_Bader_charges_e": {"N": -2.13}, "search": "PET-MAD relaxed 192 structures, and DFT tried 2. In J/m² over the chosen one they had 0.00, 0.19 in r²SCAN+rVV10, roughly, and 0.00, 0.27 on PET-MAD."}}, "r²SCAN+rVV10_structure": {"formula": "N40Sc8Al16Pt20V20", "cell_A": [[5.636, 0.0, 0.0], [-2.818, 4.905, 0.0], [1.503, -1.399, 43.239]], "only_these_atoms_are_printed": "those from 0.7 Å inside the outermost cations' planes to 3.7 Å outside", "atoms_x_y_z_A": "Pt -0.30 4.72 -2.46; Pt 2.54 4.71 -2.41; Pt 1.13 2.26 -2.40; Pt 3.96 2.29 -2.37; Sc 3.70 0.01 -0.03; Al 3.77 3.24 0.00; Al 0.94 1.67 0.03; N -2.67 4.90 0.50; N 2.73 1.77 0.64; N -0.08 3.15 0.64; Sc 0.11 0.01 17.47; Al 0.05 3.26 17.53; Al 2.86 1.68 17.54; N 3.68 0.02 17.70; N -1.71 3.19 18.35; N 1.08 1.76 18.36; V 3.88 0.02 19.78; V -0.36 2.41 19.89; V 2.47 2.53 19.90; V 1.01 0.02 19.91; N -0.34 4.07 21.02; N 3.84 1.64 21.05; N 2.45 4.13 21.08; N 1.08 1.66 21.11"}}, "notes_on_the_results": {"doubts": ["With the film polarised downwards, the top electrode's plane 1, counted from the film, slid over the next by 1.6 Å, out of its crystal's stacking."]}, "run_times": ["r²SCAN+rVV10 relaxation of the film's bulk crystal in VASP (12 atoms): 1,844 s on 32 vCPUs (AMD EPYC).", "r²SCAN+rVV10, PBEsol, LDA, RPBE, TASK band edges of the film's bulk crystal in VASP (12 atoms): 82 s on 32 vCPUs (Intel Xeon).", "HSE06 band edges of the film's bulk crystal in VASP (12 atoms): 927 s on 32 vCPUs (AMD EPYC).", "r²SCAN+rVV10 Berry phases and PBEsol optical permittivity of the film's bulk crystal in VASP (12 atoms): 672 s on 32 vCPUs (AMD EPYC).", "r²SCAN+rVV10 relaxation of an electrode's bulk crystal in VASP, 2 runs (4 to 8 atoms): 309 to 736 s each on 16 vCPUs (AMD EPYC).", "search for an interface's structure with the learned potential PET-MAD, 4 runs (44 to 60 atoms): 199 to 263 s each on 32 vCPUs (AMD EPYC, Intel Xeon).", "first relaxation of a capacitor with the learned potential PET-MAD, 14 runs (56 to 104 atoms): 18 to 43 s each on 8 vCPUs (AMD EPYC, Intel Xeon).", "r²SCAN+rVV10 relaxation of a capacitor in VASP, with steps from PET-MAD, 16 runs (56 to 104 atoms): 666 to 8,063 s each on 32 vCPUs (AMD EPYC, Intel Xeon).", "search for the contact between two electrodes with the learned potential PET-MAD (56 atoms): 49 s on 32 vCPUs (AMD EPYC).", "r²SCAN+rVV10 single point of a capacitor in VASP, with Bader charges by critic2, 2 runs (104 atoms): 1,494 to 1,553 s each on 32 vCPUs (AMD EPYC, Intel Xeon).", "PBEsol, LDA, RPBE single points of a capacitor in VASP, 2 runs (104 atoms): 1,505 to 1,776 s each on 32 vCPUs (AMD EPYC).", "PBEsol single point of a capacitor in VASP, 2 runs (104 atoms): 1,133 to 1,484 s each on 32 vCPUs (AMD EPYC, Intel Xeon).", "r²SCAN+rVV10 single point of a capacitor with spin in VASP, 2 runs (104 atoms): 3,470 to 4,047 s each on 32 vCPUs (AMD EPYC, Intel Xeon).", "r²SCAN+rVV10 single point of a capacitor with spin in VASP, with no result: 15,837 s on 32 vCPUs (Intel Xeon).", "single points of a capacitor in VASP, with no result, 2 runs: 1,918 to 1,947 s each on 32 vCPUs (AMD EPYC).", "r²SCAN+rVV10 band edges and Berry phase of a crystal that repeats the film's middle in VASP, 2 runs (12 atoms): 91 to 105 s each on 32 vCPUs (AMD EPYC, Intel Xeon)."]}